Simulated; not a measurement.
{"formula": "Na2LiAlH6", "space_group": "Fm-3m", "property": "point defect", "of": {"defect": "H vacancy"}, "method": {"name": "r²SCAN supercell at one k-point, searched from several starting structures in PBEsol, corrected for its size, and set against HSE06's band edges", "program": "VASP 6.6.1, with our DFT code for the band edges and the permittivity, and pydefect 0.10.1 for the correction", "known_error": "Seven anion vacancies' levels were 0.6 eV from measured ones on average; formation energies were 0.5 eV off for Schottky and Frenkel pairs, nearly all in halides, and a like calculation of neutral oxygen vacancies was 0.8 eV off."}, "notes": ["Charges from +1 to −1 were calculated, in a supercell of 80 atoms whose images lie 10.3 Å apart. There, at one mean-value k-point, away from Γ, VASP relaxed seven defect structures with PBEsol, and then, with r²SCAN, the best at each charge that the defect held. A relaxation stops, often at its first step in the second functional, once it is predicted to gain under 4 meV more in the first or 8 meV in the second, and that gain is counted. One that runs out of steps may have up to 50 meV left. The size correction (after Kumagai and Oba) uses a static permittivity of 11.8.", "The remaining notes are on the crystal's structure and ground state.", "The gap in r²SCAN is typically 20 to 30% too narrow, by our tests."], "caution": "Some of these results are doubtful; see the notes after them.", "values": {"stable_charges": null, "transition_levels": null, "formation_energy_with_fermi_level_at_valence_band_top_eV": null, "formation_energy_with_fermi_level_in_mid_gap_eV": null}, "structure": {"cell": {"a": 7.29}, "sites": [["Na", "8c", 0.25, 0.25, 0.25], ["Li", "4a", 0, 0, 0], ["Al", "4b", 0.5, 0.5, 0.5], ["H", "24e", 0.2617, 0, 0]], "relaxed_in": "r²SCAN", "starting_structure": "a calculated one from the Materials Project"}, "ground_state": {"method": "r²SCAN", "program": "our DFT code", "energy_above_hull_meV_per_atom": 0, "magnetic_order": "none"}, "notes_on_the_results": {"notes": ["The band edges are HSE06's, by our DFT code, 3.8 eV apart. Aligned by the mean electrostatic potential, HSE06's valence-band top lies 0.37 eV below r²SCAN's, and its conduction-band bottom 0.05 eV above r²SCAN's, whose gap is 3.36 eV with the supercell's settings. Unless it is said below, a deep level stays put while those edges move, so its depth changes by that edge's shift.", "The defect's levels aren't settled, since the perfect crystal itself gains by the distortion that the defect sets off.", "What follows is what came out all the same, and none of it is settled. Started from the distortion around one of the defect's states, the perfect supercell falls by 0.39 eV in PBEsol, and each state's energy may hold a gain of that kind. As the Fermi level rises through the gap, the defect's charge goes from +1 to 0, then −1. (+1/0) lies 2.11 eV above the valence-band top and 1.67 eV below the conduction-band bottom. (0/−1) lies 3.43 eV above the valence-band top and 0.36 eV below the conduction-band bottom.", "At a charge of +1, its nearest Al (at first 1.74 Å away) moves about 0.05 Å inwards, and its nearest Li (at first 1.91 Å away) moves about 0.1 Å outwards. At a charge of 0, with one unpaired electron, its nearest Al (at first 1.74 Å away) moves by under 0.05 Å on average, and its nearest Li (at first 1.91 Å away) moves by under 0.05 Å on average. At a charge of −1, its nearest Al (at first 1.74 Å away) moves about 0.2 Å inwards, and its nearest Li (at first 1.91 Å away) moves about 0.25 Å inwards.", "Formation energy, not settled: 0.56 eV with the Fermi level in mid-gap (−1.33 eV at the valence-band top and 0.42 eV at the conduction-band bottom), with a chemical potential, counted from the element at 0 K, of −0.31 eV for H, in equilibrium with elemental Al, solid LiH from the Materials Project and solid NaH from the Materials Project. By these energies the crystal can't form from H₂ at 1000 K and 1 bar (−0.71 eV for H), so the growth that needs the least of that gas is taken, whether or not it is the best. Where the energy is below zero, the defect would form until it had moved the Fermi level.", "At a charge of 0 the defect can capture a hole from the valence-band top, which frees 2.11 eV. Its luminescence isn't settled, since its levels aren't, so these numbers are only for information. The atoms then move, by 3.2 amu^½ Å in mass-weighted distance, and give 1.04 eV to phonons, so the emission peaks at 1.07 eV. Of that relaxation, 0.42 eV is the correction for the cell's size, mostly for the ions' polarisation beyond it. The motion and its forces are only those within the cell. By the forces that set off that motion, the phonons' mean energy is 114 meV, and so the Huang–Rhys factor is 9.1. That makes the band 0.81 eV wide at half its height in the cold, and 0.82 eV at 300 K. The two states' parabolas cross 0.28 eV up, which is the classical barrier to capture without light. Any error in HSE06's gap passes into these energies.", "Another form of this crystal is 4 meV per atom lower, so this one may be unstable to a distortion that this supercell can't hold."]}, "run_times": {"this_property": ["Our DFT code, r²SCAN single point (10 atoms, 5×5×5 k-mesh): 4 s on 4 vCPUs (AMD EPYC).", "Our DFT code, HSE06 single point (10 atoms, 4×4×4 k-mesh): 5 s on 16 vCPUs (AMD EPYC).", "Our DFT code, r²SCAN single point with band energies (10 atoms, 6×6×6 k-mesh, bands at 4 k-points): 5 s on 4 vCPUs (AMD EPYC).", "Our DFT code, r²SCAN DFPT Γ-point phonons, permittivity and Born charges with their ground state (10 atoms, 5×5×5 k-mesh, further k-points of its own for the field's response): 23 s on 4 vCPUs (AMD EPYC).", "pydefect, finite-size charge corrections, 8 runs: 2 s each on 4 vCPUs, summing to 16 s.", "Its runs, timed or not, include those on the perfect crystal, and any on an element, but not those behind its hull of competing phases."]}}